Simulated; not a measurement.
{"formula": "Ca2Ti3O8", "space_group": "P6_3mc", "property": "band gap under pressure", "method": {"name": "r²SCAN, from cells of slightly less and more volume with the shape and atoms relaxed, at 0 K", "program": "dft", "known_error": "In our tests of r²SCAN on nine mostly stiff crystals without moments, the gap's dE/d ln V was on average 1.0 eV from the measured one and its dE/dP 7 meV per GPa, though a soft crystal's error per GPa can be many times that."}, "notes": ["The remaining notes are on the crystal's structure and ground state.", "The gap in r²SCAN is typically 20 to 30% too narrow, by our tests."], "caution": "Some of these results are doubtful; see the notes after them.", "values": {"gap_slope_with_pressure_meV_per_GPa": 12.0, "gap_slope_with_log_volume_eV": -1.56, "least_direct_gap_slope_with_log_volume_eV": -1.92, "hydrostatic_bulk_modulus_GPa": 131}, "structure": {"cell": {"a": 6.039, "c": 10.481}, "sites": [["Ca", "2b", "1/3", "2/3", 0], ["Ca", "2b", "1/3", "2/3", 0.4056], ["Ti", "6c", 0.163, 0.837, 0.6846], ["O", "2a", 0, 0, 0.0859], ["O", "2b", "1/3", "2/3", 0.785], ["O", "6c", 0.1558, 0.8442, 0.2748], ["O", "6c", 0.4772, 0.5228, 0.5804]], "relaxed_in": "r²SCAN", "starting_structure": "a calculated one from the Materials Project"}, "ground_state": {"method": "r²SCAN", "program": "dft", "energy_above_hull_meV_per_atom": 116, "band_gap_eV": 2.95, "magnetic_order": "none"}, "notes_on_the_results": {"notes": ["With 2% less and more volume (steps of 0.02 in ln V), and the shape and atoms relaxed, the pressure changes by +2.73 and −2.50 GPa, which is a bulk modulus of 131 GPa. Each 1% of volume changes a by 0.24% and c by 0.52%.", "The r²SCAN gap changes by +31 meV when squeezed and by −31 meV when stretched, so dE/d ln V is −1.56 eV and dE/dP is 12.0 meV per GPa.", "The least direct gap changes by +39 meV when squeezed and by −38 meV when stretched, so its dE/d ln V is −1.92 eV and its dE/dP is 14.6 meV per GPa.", "Its elastic constants didn't settle whether the structure is mechanically stable, and these results are for it with its symmetry kept.", "The remaining notes are on the crystal's structure and ground state.", "Another structure of this formula, one from the Materials Project in space group C2/m, lies 107 meV per atom below the crystal."]}, "run_times": {"this_property": ["r²SCAN relaxation in a fixed cell, 5 runs (26 atoms, 144 k-points): from 14 s (2 steps) to 29 s (5 steps) on 16 vCPUs (AMD EPYC), summing to 1.8 min.", "r²SCAN single point with band energies, 3 runs (26 atoms, 48 k-points, bands at 35 k-points): 13 to 15 s each on 16 vCPUs (AMD EPYC), summing to 42 s.", "Together these used 40 vCPU-minutes."]}}